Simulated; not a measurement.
{"formula": "Ti3Sn2O10", "space_group": "Cmm2", "property": "infrared spectrum", "method": {"name": "r²SCAN, from the harmonic vibrations at Γ and the Born charges", "program": "dft", "known_error": "In our tests of r²SCAN on 200 measured infrared and Raman lines of 41 crystals, half of the frequencies were within 1.6% and nine in ten within 7%, soft ones worst, but no intensity was compared with a measurement."}, "notes": ["By symmetry, the optical modes are 10A2, seen in Raman spectra alone; and 29A1 + 24B1 + 24B2, seen in both Raman and infrared spectra.", "Only a few kinds of bond are examined in naming a mode's motion, so it may also stretch others.", "The lines are at their harmonic, transverse frequencies, and a negative one is imaginary. Stability away from Γ wasn't calculated. Intensities are areas, averaged over directions and for a mole of the formula as it's written. A relative one has the largest as 100, and is null where symmetry forbids the line. Brackets give the direction of the field that is absorbed. Only the main shares of the kinetic energy are given.", "The values leave out spin–orbit coupling.", "The remaining notes are on the crystal's structure and ground state.", "The gap in r²SCAN is typically 20 to 30% too narrow, by our tests."], "caution": "Some of these results are doubtful; see the notes after them.", "structure": {"cell": {"a": 6.591, "b": 6.597, "c": 15.296}, "sites": [["Ti", "2a", 0, 0, 0], ["Ti", "2a", 0, 0, 0.192], ["Ti", "2a", 0, 0, 0.3916], ["Ti", "2a", 0, 0, 0.591], ["Ti", "2b", 0, 0.5, 0.0917], ["Ti", "2b", 0, 0.5, 0.6894], ["Sn", "2a", 0, 0, 0.791], ["Sn", "2b", 0, 0.5, 0.2893], ["Sn", "2b", 0, 0.5, 0.4926], ["Sn", "2b", 0, 0.5, 0.8946], ["O", "4d", 0.297, 0, 0.3909], ["O", "4d", 0.2999, 0, 0.1869], ["O", "4d", 0.2999, 0, 0.5951], ["O", "4d", 0.3011, 0, 0.9993], ["O", "4d", 0.3088, 0, 0.7879], ["O", "4e", 0, 0.1876, 0.2906], ["O", "4e", 0, 0.1877, 0.4907], ["O", "4e", 0, 0.1913, 0.8978], ["O", "4e", 0, 0.1941, 0.0935], ["O", "4e", 0, 0.1994, 0.6858]], "relaxed_in": "r²SCAN", "starting_structure": "a calculated one from the Materials Project"}, "values": {"infrared_active_lines": 77, "strongest_line_cm-1": null, "as_calculated_for_the_unstable_structure": {"strongest_line_cm-1": 294, "its_intensity_km_per_mol": 5709, "total_intensity_km_per_mol": 25477, "highest_polar_longitudinal_frequency_cm-1": 791, "lines": [{"frequency_cm-1": -73, "symmetry": "B1 (∥ a)", "relative_intensity": 34, "raman_active": true, "kinetic_energy": "Ti 87%", "motion": "stretches Ti–O"}, {"frequency_cm-1": -71, "symmetry": "B2 (∥ b)", "relative_intensity": 26, "raman_active": true, "kinetic_energy": "Ti 89%", "motion": "stretches Ti–O"}, {"frequency_cm-1": 13, "symmetry": "B2 (∥ b)", "relative_intensity": 1, "raman_active": true, "kinetic_energy": "Ti 87%"}, {"frequency_cm-1": 79, "symmetry": "B2 (∥ b)", "relative_intensity": 0, "raman_active": true, "kinetic_energy": "Sn 63%, Ti 23%"}, {"frequency_cm-1": 80, "symmetry": "B1 (∥ a)", "relative_intensity": 9, "raman_active": true, "kinetic_energy": "Ti 57%, Sn 33%"}, {"frequency_cm-1": 86, "symmetry": "B1 (∥ a)", "relative_intensity": 3, "raman_active": true, "kinetic_energy": "Sn 68%, Ti 21%"}, {"frequency_cm-1": 103, "symmetry": "B2 (∥ b)", "relative_intensity": 2, "raman_active": true, "kinetic_energy": "Sn 48%, Ti 47%"}, {"frequency_cm-1": 119, "symmetry": "B1 (∥ a)", "relative_intensity": 0, "raman_active": true, "kinetic_energy": "Sn 78%"}, {"frequency_cm-1": 129, "symmetry": "A1 (∥ c)", "relative_intensity": 14, "raman_active": true, "kinetic_energy": "Ti 49%, Sn 46%"}, {"frequency_cm-1": 137, "symmetry": "A2", "relative_intensity": null, "raman_active": true, "kinetic_energy": "O 100%"}, {"frequency_cm-1": 157, "symmetry": "B2 (∥ b)", "relative_intensity": 3, "raman_active": true, "kinetic_energy": "O 52%, Sn 29%, Ti 20%", "motion": "stretches Ti–O"}, {"frequency_cm-1": 164, "symmetry": "A2", "relative_intensity": null, "raman_active": true, "kinetic_energy": "O 100%"}, {"frequency_cm-1": 178, "symmetry": "A1 (∥ c)", "relative_intensity": 1, "raman_active": true, "kinetic_energy": "Sn 66%, O 20%"}, {"frequency_cm-1": 183, "symmetry": "A2", "relative_intensity": null, "raman_active": true, "kinetic_energy": "O 100%"}, {"frequency_cm-1": 188, "symmetry": "B1 (∥ a)", "relative_intensity": 39, "raman_active": true, "kinetic_energy": "O 72%, Sn 21%"}, {"frequency_cm-1": 189, "symmetry": "B2 (∥ b)", "relative_intensity": 38, "raman_active": true, "kinetic_energy": "O 50%, Ti 32%, Sn 17%"}, {"frequency_cm-1": 200, "symmetry": "A1 (∥ c)", "relative_intensity": 2, "raman_active": true, "kinetic_energy": "Sn 39%, Ti 35%, O 27%"}, {"frequency_cm-1": 209, "symmetry": "B1 (∥ a)", "relative_intensity": 17, "raman_active": true, "kinetic_energy": "O 38%, Ti 33%, Sn 29%", "motion": "stretches Ti–O"}, {"frequency_cm-1": 222, "symmetry": "B2 (∥ b)", "relative_intensity": 0, "raman_active": true, "kinetic_energy": "Sn 45%, O 38%, Ti 17%"}, {"frequency_cm-1": 226, "symmetry": "A1 (∥ c)", "relative_intensity": 20, "raman_active": true, "kinetic_energy": "Sn 60%, Ti 31%"}, {"frequency_cm-1": 228, "symmetry": "B2 (∥ b)", "relative_intensity": 8, "raman_active": true, "kinetic_energy": "Sn 56%, O 31%"}, {"frequency_cm-1": 238, "symmetry": "B1 (∥ a)", "relative_intensity": 9, "raman_active": true, "kinetic_energy": "O 59%, Sn 29%"}, {"frequency_cm-1": 254, "symmetry": "A2", "relative_intensity": null, "raman_active": true, "kinetic_energy": "O 100%"}, {"frequency_cm-1": 257, "symmetry": "B1 (∥ a)", "relative_intensity": 0, "raman_active": true, "kinetic_energy": "Ti 59%, O 30%"}, {"frequency_cm-1": 257, "symmetry": "A2", "relative_intensity": null, "raman_active": true, "kinetic_energy": "O 100%"}, {"frequency_cm-1": 262, "symmetry": "A1 (∥ c)", "relative_intensity": 3, "raman_active": true, "kinetic_energy": "Ti 69%, Sn 21%"}, {"frequency_cm-1": 263, "symmetry": "B1 (∥ a)", "relative_intensity": 1, "raman_active": true, "kinetic_energy": "O 57%, Ti 27%, Sn 16%"}, {"frequency_cm-1": 267, "symmetry": "B2 (∥ b)", "relative_intensity": 4, "raman_active": true, "kinetic_energy": "O 89%"}, {"frequency_cm-1": 288, "symmetry": "B2 (∥ b)", "relative_intensity": 0, "raman_active": true, "kinetic_energy": "O 82%"}, {"frequency_cm-1": 294, "symmetry": "A1 (∥ c)", "relative_intensity": 100, "raman_active": true, "kinetic_energy": "O 67%, Sn 29%", "motion": "stretches Ti–O"}, {"frequency_cm-1": 296, "symmetry": "B1 (∥ a)", "relative_intensity": 2, "raman_active": true, "kinetic_energy": "O 93%"}, {"frequency_cm-1": 299, "symmetry": "B2 (∥ b)", "relative_intensity": 0, "raman_active": true, "kinetic_energy": "O 93%"}, {"frequency_cm-1": 300, "symmetry": "B2 (∥ b)", "relative_intensity": 0, "raman_active": true, "kinetic_energy": "Ti 41%, Sn 35%, O 24%"}, {"frequency_cm-1": 316, "symmetry": "B1 (∥ a)", "relative_intensity": 1, "raman_active": true, "kinetic_energy": "Ti 51%, O 41%"}, {"frequency_cm-1": 317, "symmetry": "B1 (∥ a)", "relative_intensity": 2, "raman_active": true, "kinetic_energy": "O 60%, Ti 29%"}, {"frequency_cm-1": 330, "symmetry": "B2 (∥ b)", "relative_intensity": 0, "raman_active": true, "kinetic_energy": "Ti 64%, O 30%"}, {"frequency_cm-1": 334, "symmetry": "A2", "relative_intensity": null, "raman_active": true, "kinetic_energy": "O 100%"}, {"frequency_cm-1": 338, "symmetry": "A1 (∥ c)", "relative_intensity": 3, "raman_active": true, "kinetic_energy": "Ti 55%, Sn 27%, O 18%"}, {"frequency_cm-1": 343, "symmetry": "A2", "relative_intensity": null, "raman_active": true, "kinetic_energy": "O 100%"}, {"frequency_cm-1": 343, "symmetry": "B1 (∥ a)", "relative_intensity": 0, "raman_active": true, "kinetic_energy": "Ti 66%, O 24%"}, {"frequency_cm-1": 350, "symmetry": "B2 (∥ b)", "relative_intensity": 0, "raman_active": true, "kinetic_energy": "Ti 55%, O 31%"}, {"frequency_cm-1": 352, "symmetry": "A1 (∥ c)", "relative_intensity": 9, "raman_active": true, "kinetic_energy": "Ti 64%, O 19%, Sn 17%"}, {"frequency_cm-1": 355, "symmetry": "B1 (∥ a)", "relative_intensity": 4, "raman_active": true, "kinetic_energy": "Ti 49%, O 43%"}, {"frequency_cm-1": 370, "symmetry": "A1 (∥ c)", "relative_intensity": 0, "raman_active": true, "kinetic_energy": "Ti 74%, Sn 17%"}, {"frequency_cm-1": 374, "symmetry": "B2 (∥ b)", "relative_intensity": 0, "raman_active": true, "kinetic_energy": "O 95%", "motion": "stretches Ti–O"}, {"frequency_cm-1": 388, "symmetry": "B2 (∥ b)", "relative_intensity": 0, "raman_active": true, "kinetic_energy": "O 95%", "motion": "stretches Ti–O"}, {"frequency_cm-1": 389, "symmetry": "A2", "relative_intensity": null, "raman_active": true, "kinetic_energy": "O 100%"}, {"frequency_cm-1": 406, "symmetry": "A1 (∥ c)", "relative_intensity": 0, "raman_active": true, "kinetic_energy": "Ti 77%, O 21%", "motion": "stretches Ti–O"}, {"frequency_cm-1": 407, "symmetry": "A2", "relative_intensity": null, "raman_active": true, "kinetic_energy": "O 100%"}, {"frequency_cm-1": 408, "symmetry": "B2 (∥ b)", "relative_intensity": 0, "raman_active": true, "kinetic_energy": "O 90%", "motion": "stretches Ti–O"}, {"frequency_cm-1": 420, "symmetry": "A2", "relative_intensity": null, "raman_active": true, "kinetic_energy": "O 100%"}, {"frequency_cm-1": 427, "symmetry": "B1 (∥ a)", "relative_intensity": 0, "raman_active": true, "kinetic_energy": "O 78%, Ti 20%", "motion": "stretches Ti–O"}, {"frequency_cm-1": 431, "symmetry": "B2 (∥ b)", "relative_intensity": 0, "raman_active": true, "kinetic_energy": "O 99%", "motion": "stretches Ti–O"}, {"frequency_cm-1": 451, "symmetry": "B1 (∥ a)", "relative_intensity": 2, "raman_active": true, "kinetic_energy": "O 79%, Ti 20%", "motion": "stretches Ti–O"}, {"frequency_cm-1": 454, "symmetry": "B1 (∥ a)", "relative_intensity": 0, "raman_active": true, "kinetic_energy": "O 96%", "motion": "stretches Sn–O and Ti–O"}, {"frequency_cm-1": 459, "symmetry": "A1 (∥ c)", "relative_intensity": 4, "raman_active": true, "kinetic_energy": "O 94%", "motion": "stretches Ti–O"}, {"frequency_cm-1": 464, "symmetry": "B2 (∥ b)", "relative_intensity": 10, "raman_active": true, "kinetic_energy": "O 87%", "motion": "stretches Ti–O"}, {"frequency_cm-1": 473, "symmetry": "B2 (∥ b)", "relative_intensity": 1, "raman_active": true, "kinetic_energy": "O 84%, Ti 15%", "motion": "stretches Ti–O and Sn–O"}, {"frequency_cm-1": 476, "symmetry": "B1 (∥ a)", "relative_intensity": 4, "raman_active": true, "kinetic_energy": "O 92%", "motion": "stretches Ti–O"}, {"frequency_cm-1": 486, "symmetry": "A1 (∥ c)", "relative_intensity": 0, "raman_active": true, "kinetic_energy": "O 96%", "motion": "stretches Ti–O"}, {"frequency_cm-1": 487, "symmetry": "B1 (∥ a)", "relative_intensity": 0, "raman_active": true, "kinetic_energy": "O 98%", "motion": "stretches Sn–O and Ti–O"}, {"frequency_cm-1": 490, "symmetry": "B2 (∥ b)", "relative_intensity": 2, "raman_active": true, "kinetic_energy": "O 93%", "motion": "stretches Ti–O and Sn–O"}, {"frequency_cm-1": 491, "symmetry": "B1 (∥ a)", "relative_intensity": 0, "raman_active": true, "kinetic_energy": "O 97%", "motion": "stretches Sn–O"}, {"frequency_cm-1": 502, "symmetry": "B1 (∥ a)", "relative_intensity": 0, "raman_active": true, "kinetic_energy": "O 94%", "motion": "stretches Sn–O and Ti–O"}, {"frequency_cm-1": 519, "symmetry": "B1 (∥ a)", "relative_intensity": 22, "raman_active": true, "kinetic_energy": "O 94%", "motion": "stretches Sn–O"}, {"frequency_cm-1": 535, "symmetry": "A1 (∥ c)", "relative_intensity": 0, "raman_active": true, "kinetic_energy": "O 97%", "motion": "stretches Ti–O"}, {"frequency_cm-1": 552, "symmetry": "B1 (∥ a)", "relative_intensity": 0, "raman_active": true, "kinetic_energy": "O 95%", "motion": "stretches Sn–O"}, {"frequency_cm-1": 554, "symmetry": "A1 (∥ c)", "relative_intensity": 2, "raman_active": true, "kinetic_energy": "O 94%", "motion": "stretches Sn–O and Ti–O"}, {"frequency_cm-1": 562, "symmetry": "B2 (∥ b)", "relative_intensity": 19, "raman_active": true, "kinetic_energy": "O 90%", "motion": "stretches Sn–O and Ti–O"}, {"frequency_cm-1": 563, "symmetry": "A1 (∥ c)", "relative_intensity": 0, "raman_active": true, "kinetic_energy": "O 98%", "motion": "stretches Ti–O and Sn–O"}, {"frequency_cm-1": 566, "symmetry": "B2 (∥ b)", "relative_intensity": 0, "raman_active": true, "kinetic_energy": "O 96%", "motion": "stretches Sn–O and Ti–O"}, {"frequency_cm-1": 569, "symmetry": "A1 (∥ c)", "relative_intensity": 0, "raman_active": true, "kinetic_energy": "O 98%", "motion": "stretches Ti–O"}, {"frequency_cm-1": 577, "symmetry": "A1 (∥ c)", "relative_intensity": 0, "raman_active": true, "kinetic_energy": "O 98%", "motion": "stretches Ti–O"}, {"frequency_cm-1": 587, "symmetry": "B2 (∥ b)", "relative_intensity": 9, "raman_active": true, "kinetic_energy": "O 94%", "motion": "stretches Sn–O"}, {"frequency_cm-1": 588, "symmetry": "A1 (∥ c)", "relative_intensity": 0, "raman_active": true, "kinetic_energy": "O 96%", "motion": "stretches Sn–O"}, {"frequency_cm-1": 595, "symmetry": "B1 (∥ a)", "relative_intensity": 9, "raman_active": true, "kinetic_energy": "O 94%", "motion": "stretches Sn–O"}, {"frequency_cm-1": 605, "symmetry": "A1 (∥ c)", "relative_intensity": 0, "raman_active": true, "kinetic_energy": "O 96%", "motion": "stretches Sn–O"}, {"frequency_cm-1": 613, "symmetry": "A1 (∥ c)", "relative_intensity": 0, "raman_active": true, "kinetic_energy": "O 96%", "motion": "stretches Sn–O and Ti–O"}, {"frequency_cm-1": 685, "symmetry": "A1 (∥ c)", "relative_intensity": 0, "raman_active": true, "kinetic_energy": "O 85%", "motion": "stretches Sn–O and Ti–O"}, {"frequency_cm-1": 692, "symmetry": "A1 (∥ c)", "relative_intensity": 0, "raman_active": true, "kinetic_energy": "O 85%", "motion": "stretches Ti–O and Sn–O"}, {"frequency_cm-1": 702, "symmetry": "A1 (∥ c)", "relative_intensity": 0, "raman_active": true, "kinetic_energy": "O 91%", "motion": "stretches Sn–O and Ti–O"}, {"frequency_cm-1": 712, "symmetry": "A1 (∥ c)", "relative_intensity": 0, "raman_active": true, "kinetic_energy": "O 94%", "motion": "stretches Sn–O and Ti–O"}, {"frequency_cm-1": 723, "symmetry": "A1 (∥ c)", "relative_intensity": 0, "raman_active": true, "kinetic_energy": "O 81%, Ti 16%", "motion": "stretches Ti–O"}, {"frequency_cm-1": 743, "symmetry": "A1 (∥ c)", "relative_intensity": 0, "raman_active": true, "kinetic_energy": "O 73%, Ti 26%", "motion": "stretches Ti–O"}, {"frequency_cm-1": 763, "symmetry": "A1 (∥ c)", "relative_intensity": 0, "raman_active": true, "kinetic_energy": "O 99%", "motion": "stretches Sn–O and Ti–O"}, {"frequency_cm-1": 777, "symmetry": "A1 (∥ c)", "relative_intensity": 0, "raman_active": true, "kinetic_energy": "O 94%", "motion": "stretches Ti–O"}, {"frequency_cm-1": 790, "symmetry": "A1 (∥ c)", "relative_intensity": 0, "raman_active": true, "kinetic_energy": "O 100%", "motion": "stretches Ti–O and Sn–O"}]}}, "ground_state": {"method": "r²SCAN", "program": "dft", "energy_above_hull_meV_per_atom": 36, "magnetic_order": "none"}, "notes_on_the_results": {"notes": ["No line or strength counts as a value, since the structure is unstable.", "The Born charges, as means over directions and each element's atoms, are 6.18 for Ti, 4.72 for Sn and −2.80 for O. A line's dipole needn't follow from the mean Born charges, since their principal values run from 3.90 to 7.75 for Ti, from 3.50 to 5.71 for Sn and from −4.87 to −1.33 for O.", "An imaginary frequency means that in r²SCAN the crystal would distort along that vibration. Moving the atoms along the vibration at 73i cm⁻¹ would lower the space group to Cm."]}, "run_times": {"this_property": ["r²SCAN DFPT Γ-point phonons, permittivity and Born charges with their ground state (30 atoms, 50 k-points, further k-points of its own for the field's response): 3.5 min on 16 vCPUs (AMD EPYC)."]}}